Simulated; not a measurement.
{"material": "amorphous Sc₀.₆Zr₀.₄O₁.₇ on monolayer WSe₂", "family": "amorphous insulators on monolayer channels", "design": {"channel": "WSe2", "host": "Sc", "guest": "Zr", "share": 0.4, "nitrogen": 0}, "what": "one periodic stack of amorphous Sc₀.₆Zr₀.₄O₁.₇ and monolayer WSe₂, with two interfaces", "formula": "Sc28W12Zr19H8O84Se24", "method": "A stack is periodic, with one perfect trigonal prismatic sheet of 12 formula units between the two faces of a film of the insulator. The film was melted and quenched alone by the learned potential PET-MAD, with every mass set to 25 u, and four hydrogens on each face, which extra anions balance (two H₂O in an oxide). Restraints kept it within 21 Å, the anions apart, and each hydrogen on an anion near its face. That potential, with D3's dispersion, laid the sheet on the film and set the stack's height. Then r²SCAN+rVV10 relaxed its atoms for up to about eight steps at Γ, and r²SCAN at one other k-point lined up the sheet and the film's middle by the potentials at their atoms. The insulator's edges are medians over 6 cells of the glass alone, which PET-MAD quenched and r²SCAN relaxed. They are from PBE0 with 1/ε∞ of exact exchange, in one snapshot of PET-MAD's zero-point and 300 K vibrations. The sheet is cut from the 2H crystal, as r²SCAN+rVV10 relaxes that. Its edges are the free sheet's in HSE06, each moved as spin–orbit coupling moves r²SCAN's. The code is our DFT code, but for the crystal, the spin–orbit shifts and the glass's ε∞, which are VASP's.", "check_against_measurements": {"summary": "This method failed its check, against 20 barriers for holes by photoemission on MoS₂ and WS₂ of one or more layers. A change of insulator was 1.31 eV off (root mean square), where 0.5 was allowed and predicting no change gives 1.28. The values were 1.0 eV off, and the worst, one each of TiO₂ and ZnO, 2.5 eV. Three changes of channel on silica were 0.95 eV off, against 0.57. Six conduction edges by internal photoemission were from 0.4 eV too low to 1.4 eV too high. These figures are from before hydrogen was tethered to the anions in the melt. The channel's gap, which the barrier for electrons subtracts, is unchecked, as are the density, the permittivity and the bonds.", "properties": {}}, "caveats": ["The barriers rest on the dipoles of the film's faces, which the potential and the assumed amount of hydrogen set, and the standard errors leave that out. The potential feels no long-range field, and nothing keeps a film unpolarised. So a stack's barriers are for the film's middle, between faces whose own can differ by 2 eV. An insulator that is grown on a sheet may meet it quite differently, and its screening of the sheet's gap isn't included.", "A stack has a gap if r²SCAN gives it over 0.3 eV at its one k-point. The others are averaged in, and the mean is unsound if they are the majority.", "By our own rule, a cell is partly crystallised if its cations' strongest Bragg peak is over half a perfect crystal's. Glassy ones have 0.15 to 0.4 of it, and some lie between.", "The hybrid's gaps of these glasses can miss those of real films by about 2 eV either way. Silica's is 9.9 eV against a measured 8.9 (Afanas'ev and Stesmans, 2000).", "The quick quench leaves defects in some films, such as molecules of water, or silicon with under four anions."], "this_stack": {"electron_barrier_ev": 1.529, "hole_barrier_ev": 2.344, "r2scan_gap_at_one_k_point_ev": 2.265}, "mean_of_all_stacks": {"electron_barrier_ev": 1.567, "hole_barrier_ev": 2.307, "percent_with_a_gap": 100.0}, "partly_crystallised": false, "strongest_bragg_peak_of_the_cations": 0.273, "closest_pair_across_without_hydrogen": {"atoms": "Se–O", "angstrom": 3.01}, "hydrogens_on_no_anion": 0, "oxygens_with_two_or_more_hydrogens": 0, "quench_ps": 14.1, "structure_from_learned_potential": {"lattice_angstrom": [[11.424, 0.0, 0.0], [-5.712, 9.894, 0.0], [0.0, 0.0, 24.216]], "sites_fractional": [["W", 0.1702, 0.6608, 0.0634], ["Se", 0.8381, 0.3287, 0.9938], ["Se", 0.8371, 0.3267, 0.1318], ["W", 0.3378, 0.9935, 0.0625], ["Se", 0.0042, 0.6607, 0.9948], ["Se", 0.0041, 0.6609, 0.1325], ["W", 0.1708, 0.1598, 0.0622], ["Se", 0.8378, 0.8258, 0.9939], ["Se", 0.8377, 0.8279, 0.1317], ["W", 0.3377, 0.4943, 0.0629], ["Se", 0.0039, 0.1606, 0.9937], ["Se", 0.0012, 0.1574, 0.1291], ["W", 0.5048, 0.8279, 0.0631], ["Se", 0.1701, 0.4943, 0.9946], ["Se", 0.1703, 0.4932, 0.1313], ["W", 0.5055, 0.3276, 0.0623], ["Se", 0.1708, 0.9929, 0.994], ["Se", 0.1721, 0.995, 0.1312], ["W", 0.6719, 0.6607, 0.0633], ["Se", 0.3378, 0.327, 0.9941], ["Se", 0.3382, 0.3272, 0.13], ["W", 0.8354, 0.9917, 0.0618], ["Se", 0.5058, 0.6616, 0.9951], ["Se", 0.5042, 0.6604, 0.1318], ["W", 0.6722, 0.1603, 0.0621], ["Se", 0.3373, 0.8262, 0.9944], ["Se", 0.3377, 0.8276, 0.1315], ["W", 0.8378, 0.4943, 0.0634], ["Se", 0.5046, 0.1601, 0.9936], ["Se", 0.5062, 0.1609, 0.13], ["W", 0.0042, 0.8271, 0.0633], ["Se", 0.672, 0.4946, 0.9942], ["Se", 0.6702, 0.4932, 0.1318], ["W", 0.0028, 0.3274, 0.0627], ["Se", 0.6698, 0.9928, 0.9933], ["Se", 0.6717, 0.9943, 0.1313], ["O", 0.0655, 0.6498, 0.5136], ["Sc", 0.6371, 0.3503, 0.5036], ["O", 0.9507, 0.9206, 0.5127], ["O", 0.3779, 0.6816, 0.4884], ["O", 0.6994, 0.2053, 0.3128], ["Sc", 0.6183, 0.4664, 0.7612], ["Zr", 0.8269, 0.4107, 0.3151], ["O", 0.8961, 0.7083, 0.4417], ["O", 0.0936, 0.0547, 0.2654], ["Sc", 0.6675, 0.8315, 0.3618], ["O", 0.0478, 0.9001, 0.3654], ["Zr", 0.3565, 0.8718, 0.779], ["O", 0.8347, 0.4197, 0.5036], ["O", 0.3153, 0.3977, 0.5148], ["O", 0.6008, 0.6401, 0.5549], ["O", 0.9107, 0.2054, 0.5417], ["O", 0.7717, 0.2089, 0.6361], ["Sc", 0.4327, 0.5506, 0.3522], ["Zr", 0.3954, 0.5803, 0.8114], ["Sc", 0.9685, 0.659, 0.8137], ["Sc", 0.8462, 0.886, 0.7162], ["O", 0.413, 0.2378, 0.51], ["O", 0.8863, 0.2519, 0.7398], ["O", 0.5994, 0.1847, 0.5488], ["O", 0.7308, 0.7647, 0.6512], ["O", 0.3829, 0.6069, 0.7131], ["Sc", 0.1275, 0.0835, 0.6649], ["O", 0.3118, 0.8091, 0.6986], ["Zr", 0.4243, 0.1473, 0.7264], ["O", 0.9945, 0.8355, 0.8553], ["O", 0.7503, 0.937, 0.5485], ["O", 0.8277, 0.8617, 0.3211], ["O", 0.0847, 0.4407, 0.6099], ["O", 0.7946, 0.477, 0.6444], ["O", 0.2215, 0.4858, 0.3678], ["Sc", 0.0079, 0.2358, 0.6187], ["O", 0.595, 0.9649, 0.3648], ["Zr", 0.7457, 0.7016, 0.4888], ["O", 0.5046, 0.9957, 0.25], ["O", 0.3762, 0.9142, 0.434], ["Zr", 0.0697, 0.7974, 0.5555], ["O", 0.2409, 0.4073, 0.777], ["O", 0.3325, 0.494, 0.8848], ["O", 0.0118, 0.5603, 0.8644], ["O", 0.4021, 0.3803, 0.3924], ["Sc", 0.2453, 0.6277, 0.425], ["Zr", 0.7144, 0.1528, 0.3958], ["O", 0.9122, 0.0376, 0.6512], ["O", 0.3644, 0.4468, 0.2834], ["Zr", 0.351, 0.405, 0.7033], ["O", 0.6321, 0.2902, 0.7138], ["O", 0.6984, 0.0649, 0.4729], ["O", 0.274, 0.6551, 0.2739], ["Zr", 0.689, 0.5732, 0.619], ["Zr", 0.5013, 0.1679, 0.2869], ["Sc", 0.4044, 0.585, 0.5502], ["Sc", 0.9946, 0.0331, 0.341], ["O", 0.402, 0.7574, 0.822], ["O", 0.4556, 0.0842, 0.6469], ["Sc", 0.1179, 0.6778, 0.3024], ["Sc", 0.8716, 0.8939, 0.5924], ["O", 0.269, 0.9551, 0.5539], ["Zr", 0.1237, 0.9733, 0.7935], ["O", 0.9225, 0.6392, 0.2929], ["O", 0.2751, 0.8685, 0.3127], ["Sc", 0.2846, 0.2542, 0.4527], ["O", 0.8714, 0.0886, 0.3934], ["Sc", 0.2146, 0.6003, 0.6611], ["O", 0.3842, 0.7079, 0.612], ["O", 0.6802, 0.8971, 0.7307], ["O", 0.638, 0.5059, 0.4666], ["Sc", 0.9476, 0.5542, 0.4415], ["O", 0.5672, 0.5853, 0.8011], ["Sc", 0.5484, 0.761, 0.6711], ["Sc", 0.5182, 0.8606, 0.458], ["O", 0.4417, 0.723, 0.3846], ["O", 0.8494, 0.6945, 0.5633], ["Zr", 0.4068, 0.0556, 0.493], ["O", 0.3294, 0.0412, 0.8032], ["Sc", 0.2401, 0.9468, 0.3812], ["O", 0.6189, 0.3708, 0.3061], ["O", 0.1082, 0.6706, 0.3867], ["O", 0.1211, 0.2356, 0.3363], ["Sc", 0.0606, 0.2411, 0.7655], ["Zr", 0.3416, 0.2954, 0.5781], ["O", 0.3994, 0.2099, 0.2336], ["Zr", 0.692, 0.0718, 0.5657], ["Sc", 0.0015, 0.4343, 0.5345], ["O", 0.0097, 0.462, 0.2831], ["O", 0.1514, 0.7923, 0.7838], ["O", 0.4853, 0.9338, 0.5372], ["O", 0.8041, 0.5075, 0.3805], ["O", 0.5943, 0.2352, 0.429], ["O", 0.3391, 0.2306, 0.6622], ["Sc", 0.6912, 0.0726, 0.7068], ["Sc", 0.0543, 0.3122, 0.3993], ["O", 0.0466, 0.5747, 0.7084], ["O", 0.1608, 0.744, 0.6175], ["O", 0.5875, 0.9468, 0.6381], ["O", 0.5683, 0.3884, 0.5853], ["O", 0.1381, 0.1705, 0.5885], ["O", 0.1382, 0.276, 0.6884], ["O", 0.647, 0.6264, 0.3663], ["Zr", 0.3781, 0.8942, 0.6123], ["Sc", 0.4277, 0.8298, 0.3072], ["Zr", 0.8884, 0.0471, 0.4798], ["Zr", 0.8601, 0.4128, 0.7125], ["O", 0.02, 0.0475, 0.7456], ["Sc", 0.5957, 0.4219, 0.3868], ["Sc", 0.099, 0.7851, 0.6949], ["O", 0.8115, 0.4995, 0.7742], ["O", 0.363, 0.4591, 0.6203], ["O", 0.2579, 0.0609, 0.4465], ["O", 0.1356, 0.1511, 0.8305], ["Sc", 0.1837, 0.455, 0.2818], ["O", 0.548, 0.7408, 0.2911], ["O", 0.7084, 0.8364, 0.4461], ["O", 0.2118, 0.9944, 0.7123], ["O", 0.085, 0.4598, 0.4603], ["Zr", 0.8667, 0.7161, 0.3555], ["O", 0.5259, 0.0366, 0.7501], ["O", 0.0829, 0.1929, 0.4544], ["O", 0.3493, 0.1357, 0.3369], ["O", 0.4263, 0.3129, 0.7606], ["O", 0.9475, 0.7909, 0.7463], ["O", 0.5727, 0.5174, 0.6896], ["Zr", 0.2768, 0.2447, 0.2831], ["O", 0.16, 0.3021, 0.2281], ["O", 0.032, 0.8818, 0.6313], ["O", 0.8891, 0.34, 0.3845], ["Sc", 0.6263, 0.2701, 0.6277], ["H", 0.5846, 0.7251, 0.2581], ["H", 0.4468, 0.9604, 0.2179], ["H", 0.0741, 0.2246, 0.2191], ["H", 0.096, 0.9786, 0.2502], ["H", 0.2101, 0.2148, 0.8529], ["H", 0.0608, 0.5392, 0.8902], ["H", 0.3833, 0.5309, 0.9182], ["H", 0.9993, 0.8545, 0.8942]]}, "structure_after_r2scan": {"lattice_angstrom": [[11.424, 0.0, 0.0], [-5.712, 9.894, 0.0], [0.0, 0.0, 24.216]], "sites_fractional": [["W", 0.1677, 0.6566, 0.058], ["Se", 0.8355, 0.3243, 0.9882], ["Se", 0.8339, 0.322, 0.1267], ["W", 0.3352, 0.9894, 0.0571], ["Se", 0.0012, 0.6567, 0.9892], ["Se", 0.0011, 0.6565, 0.1272], ["W", 0.1688, 0.1566, 0.0572], ["Se", 0.8348, 0.8214, 0.9884], ["Se", 0.8345, 0.8232, 0.1267], ["W", 0.3339, 0.4891, 0.0573], ["Se", 0.0014, 0.1566, 0.9881], ["Se", 0.9988, 0.1533, 0.1245], ["W", 0.5017, 0.824, 0.0574], ["Se", 0.1661, 0.4901, 0.9891], ["Se", 0.1679, 0.4897, 0.1267], ["W", 0.5019, 0.3229, 0.0571], ["Se", 0.1682, 0.9894, 0.9884], ["Se", 0.1696, 0.9907, 0.1265], ["W", 0.6691, 0.6555, 0.0579], ["Se", 0.335, 0.3224, 0.9882], ["Se", 0.3358, 0.3235, 0.1257], ["W", 0.833, 0.9877, 0.0565], ["Se", 0.5035, 0.6577, 0.9895], ["Se", 0.5012, 0.6562, 0.1264], ["W", 0.6691, 0.1559, 0.0566], ["Se", 0.334, 0.822, 0.9883], ["Se", 0.3352, 0.8236, 0.1266], ["W", 0.8345, 0.4895, 0.0579], ["Se", 0.5017, 0.156, 0.9878], ["Se", 0.5035, 0.1563, 0.1252], ["W", 0.0017, 0.8233, 0.058], ["Se", 0.6689, 0.4897, 0.9884], ["Se", 0.6672, 0.4883, 0.127], ["W", 0.0008, 0.3233, 0.0575], ["Se", 0.6673, 0.9888, 0.9874], ["Se", 0.6687, 0.9898, 0.1262], ["O", 0.0634, 0.6479, 0.5167], ["Sc", 0.6383, 0.351, 0.5053], ["O", 0.951, 0.9238, 0.5147], ["O", 0.3804, 0.6846, 0.49], ["O", 0.7001, 0.2065, 0.3145], ["Sc", 0.6191, 0.4662, 0.7637], ["Zr", 0.8288, 0.4128, 0.3173], ["O", 0.8977, 0.7107, 0.4438], ["O", 0.0897, 0.0523, 0.2649], ["Sc", 0.6682, 0.8311, 0.3637], ["O", 0.0504, 0.9036, 0.3667], ["Zr", 0.3596, 0.8745, 0.781], ["O", 0.8349, 0.4165, 0.5045], ["O", 0.3146, 0.4, 0.5169], ["O", 0.6011, 0.6421, 0.5567], ["O", 0.9129, 0.207, 0.5438], ["O", 0.7721, 0.212, 0.6379], ["Sc", 0.4315, 0.5498, 0.3526], ["Zr", 0.3938, 0.5816, 0.8119], ["Sc", 0.9723, 0.659, 0.8138], ["Sc", 0.8478, 0.886, 0.7184], ["O", 0.4124, 0.2392, 0.5123], ["O", 0.8874, 0.2522, 0.7406], ["O", 0.5983, 0.1857, 0.551], ["O", 0.7313, 0.7659, 0.6531], ["O", 0.3848, 0.6098, 0.7156], ["Sc", 0.1288, 0.0847, 0.6666], ["O", 0.3137, 0.8114, 0.7005], ["Zr", 0.4252, 0.1484, 0.7286], ["O", 0.9951, 0.833, 0.856], ["O", 0.7502, 0.9389, 0.5504], ["O", 0.8296, 0.8641, 0.3235], ["O", 0.0858, 0.4426, 0.6125], ["O", 0.7942, 0.4785, 0.646], ["O", 0.2227, 0.4845, 0.3696], ["Sc", 0.0095, 0.2375, 0.6214], ["O", 0.5951, 0.9644, 0.3674], ["Zr", 0.7468, 0.7035, 0.4906], ["O", 0.5034, 0.9986, 0.2515], ["O", 0.3777, 0.9172, 0.4353], ["Zr", 0.0697, 0.7967, 0.5584], ["O", 0.2414, 0.4079, 0.7767], ["O", 0.3135, 0.4865, 0.8829], ["O", 0.024, 0.5601, 0.8612], ["O", 0.4057, 0.3849, 0.3955], ["Sc", 0.2474, 0.6269, 0.4262], ["Zr", 0.7147, 0.154, 0.397], ["O", 0.9121, 0.039, 0.6533], ["O", 0.3626, 0.4416, 0.2844], ["Zr", 0.353, 0.4058, 0.7049], ["O", 0.6325, 0.2927, 0.7158], ["O", 0.7004, 0.0687, 0.4748], ["O", 0.2757, 0.6516, 0.2779], ["Zr", 0.6888, 0.5751, 0.6205], ["Zr", 0.5049, 0.1741, 0.2871], ["Sc", 0.4042, 0.5872, 0.5522], ["Sc", 0.9958, 0.0368, 0.342], ["O", 0.4042, 0.7598, 0.8239], ["O", 0.4558, 0.0846, 0.6488], ["Sc", 0.1201, 0.6764, 0.3047], ["Sc", 0.871, 0.8959, 0.5942], ["O", 0.2683, 0.9536, 0.555], ["Zr", 0.1269, 0.9757, 0.796], ["O", 0.9258, 0.6414, 0.2956], ["O", 0.2765, 0.8662, 0.3154], ["Sc", 0.2858, 0.2583, 0.4546], ["O", 0.8719, 0.0922, 0.3944], ["Sc", 0.2148, 0.6025, 0.6636], ["O", 0.3845, 0.7097, 0.6141], ["O", 0.6817, 0.8981, 0.7325], ["O", 0.6403, 0.5078, 0.4691], ["Sc", 0.9488, 0.5545, 0.4435], ["O", 0.5634, 0.5825, 0.8034], ["Sc", 0.5499, 0.7641, 0.6733], ["Sc", 0.5197, 0.8637, 0.4595], ["O", 0.4422, 0.7231, 0.3859], ["O", 0.8497, 0.6962, 0.5651], ["Zr", 0.4066, 0.0575, 0.4946], ["O", 0.332, 0.0442, 0.805], ["Sc", 0.2429, 0.9516, 0.3818], ["O", 0.622, 0.3745, 0.3082], ["O", 0.1088, 0.6685, 0.389], ["O", 0.1186, 0.2396, 0.3339], ["Sc", 0.0611, 0.2406, 0.7672], ["Zr", 0.3424, 0.2979, 0.5798], ["O", 0.4065, 0.2165, 0.2321], ["Zr", 0.6933, 0.0746, 0.5673], ["Sc", 0.0023, 0.4338, 0.5361], ["O", 0.0104, 0.4611, 0.2851], ["O", 0.155, 0.7964, 0.7851], ["O", 0.4868, 0.9358, 0.5386], ["O", 0.8058, 0.5101, 0.3827], ["O", 0.5937, 0.2368, 0.4308], ["O", 0.3411, 0.2323, 0.6635], ["Sc", 0.694, 0.0745, 0.7086], ["Sc", 0.0536, 0.3134, 0.3999], ["O", 0.0468, 0.5771, 0.7111], ["O", 0.1612, 0.7444, 0.6199], ["O", 0.5887, 0.9487, 0.64], ["O", 0.5687, 0.39, 0.587], ["O", 0.1391, 0.1725, 0.5904], ["O", 0.1387, 0.274, 0.6902], ["O", 0.6487, 0.6288, 0.3688], ["Zr", 0.3794, 0.8957, 0.6138], ["Sc", 0.4297, 0.8297, 0.3083], ["Zr", 0.8881, 0.0489, 0.4815], ["Zr", 0.8597, 0.4135, 0.7138], ["O", 0.0204, 0.0468, 0.7476], ["Sc", 0.5979, 0.4253, 0.389], ["Sc", 0.1005, 0.7877, 0.6969], ["O", 0.8119, 0.4997, 0.776], ["O", 0.3645, 0.4622, 0.6223], ["O", 0.2629, 0.0674, 0.4464], ["O", 0.1382, 0.1531, 0.8323], ["Sc", 0.1812, 0.4488, 0.2828], ["O", 0.5504, 0.7407, 0.2924], ["O", 0.7099, 0.8395, 0.448], ["O", 0.213, 0.9972, 0.7147], ["O", 0.0856, 0.4605, 0.462], ["Zr", 0.8694, 0.7187, 0.3576], ["O", 0.5285, 0.039, 0.7516], ["O", 0.0831, 0.1931, 0.4543], ["O", 0.347, 0.1372, 0.3346], ["O", 0.426, 0.3131, 0.7623], ["O", 0.9488, 0.7895, 0.7472], ["O", 0.5738, 0.518, 0.6919], ["Zr", 0.274, 0.2405, 0.2785], ["O", 0.1585, 0.3016, 0.2251], ["O", 0.0322, 0.8836, 0.6336], ["O", 0.8888, 0.3419, 0.3867], ["Sc", 0.6248, 0.2714, 0.6295], ["H", 0.588, 0.7263, 0.2593], ["H", 0.4434, 0.9644, 0.22], ["H", 0.0702, 0.2245, 0.2184], ["H", 0.088, 0.973, 0.2504], ["H", 0.2118, 0.2206, 0.8542], ["H", 0.0904, 0.5457, 0.8794], ["H", 0.3616, 0.5191, 0.9171], ["H", 0.9968, 0.8507, 0.895]]}, "definitions": "The barrier for holes is the channel's valence edge less the insulator's, and that for electrons is the insulator's conduction edge less the channel's. By our own rule, the glass's valence edge passes over one filled level for every 20 anions, which in oxides usually puts it 0.2 to 0.7 eV under the highest, and with nitrogen can put it further. Its conduction edge passes over up to as many empty levels that are spread over fewer than ten atoms.", "run_times": ["r²SCAN and HSE06 on the channel in our DFT code, 2 runs (3 to 12 atoms): 24 to 45 s each on 16 vCPUs (AMD EPYC, Intel Xeon).", "melt, quench and vibrations of the glass with PET-MAD, 6 runs (108 atoms): 1,836 to 2,384 s each on 4 vCPUs (AMD EPYC).", "r²SCAN relaxation of the glass in our DFT code, 6 runs (108 atoms): 117 to 609 s each on 16 vCPUs (AMD EPYC, Intel Xeon).", "levels of the glass in our DFT code, once with HSE06 and twice with dielectric-dependent PBE0, 6 runs (108 atoms): 247 to 283 s each on 16 vCPUs (AMD EPYC).", "melt and quench of the film with PET-MAD, 16 runs (139 atoms): 2,027 to 5,339 s each on 4 vCPUs (AMD EPYC).", "relaxation of the sheet on the film with PET-MAD and D3, 16 runs (175 atoms): 503 to 1,194 s each on 4 vCPUs (AMD EPYC).", "r²SCAN+rVV10 relaxation of the stack in our DFT code, 16 runs (175 atoms): 86 to 347 s each on 16 vCPUs (AMD EPYC)."]}